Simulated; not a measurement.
{"formula": "SmCrO4", "space_group": "I4_122", "property": "lattice thermal conductivity", "of": {"temperature_K": 600}, "method": {"name": "the phonons' Boltzmann equation with three-phonon, four-phonon and isotope scattering but none by spins, and wave-like tunnelling between branches, on forces from r²SCAN+U", "program": "Our DFT code, phono3py 4.13 and FourPhonon 1.3, with our own scripts for the force constants", "known_error": "Our test against measurement left out runs that failed such a check."}, "notes": ["The forces are those of the ferromagnetic state that was calculated, at 0 K. Heat that the spins carry is left out, and so is their scattering of phonons. That scattering would lower the lattice's part, above all where the spins are disordered. In our test at 300 K, MnF₂, MnO and MnTe, and NiO and Fe₂O₃ with a U, came out at 0.7 to 1.4 times their measured conductivities, but Cr₂O₃ at 3.4 times.", "Wavevectors q are in the reciprocal axes of the conventional cell.", "Our tests of these vibrations against measurement had no crystal with a partly filled 4f shell in the core.", "The remaining notes are on the crystal's structure and ground state.", "Sm is calculated as trivalent, with its 4f electrons held in the core, so their moment and levels are left out. Its PAW file is pslibrary's, regenerated with an added f projector that was set by agreement with VASP.", "Sm's empty 4f level may really lie below the conduction band, and narrow the gap.", "r²SCAN+U can choose the wrong magnetic order, or give one to a crystal that really has none.", "With a U, an order of the d orbitals can distort a crystal far more than it really does."], "caution": "Some of these results are doubtful; see the notes after them.", "structure": {"cell": {"a": 7.25, "c": 6.336}, "sites": [["Sm", "4a", 0, 0, 0], ["Cr", "4b", 0, 0, 0.5], ["O", "16g", 0.0052, 0.1799, 0.3291]], "relaxed_in": "r²SCAN+U (U = 1 eV on Cr)", "starting_structure": "a measured one from the Crystallography Open Database"}, "values": {"conductivity_W_per_m_K": null}, "ground_state": {"method": "r²SCAN+U", "program": "our DFT code", "energy_above_hull_meV_per_atom": 0, "magnetic_order_without_4f_moments": "ferromagnetic"}, "notes_on_the_results": {"notes": ["Those differ slightly, which adds to the error of any difference between the runs, and can by itself fail a check.", "The conductivity isn't settled, since the fitted force constants miss the harmonic forces by 6.9%, where the limit is 5%. That is a failure of the fit, which in a magnet or a metal can come of the electrons changing their state as the atoms move.", "The fitted force constants miss the cubic forces by 28.2%, where the limit is 25%. That is a failure of the fit, which in a magnet or a metal can come of the electrons changing their state as the atoms move. The solution itself came to 3.39 W/(m K), as a mean over directions. That and the figures below may be far off, and count as no values. The force constants were fitted to the forces in 112 randomly displaced supercells, with Born charges found by perturbation theory in our DFT code with PBEsol+U, on the crystal as relaxed in that, with a U of 2.8 eV on Cr.", "By direction, the solution came to 3.00 W/(m K) in the plane of a and b, and 4.18 along c.", "The heat capacity is 2.74 MJ/(m³ K). In displacements as large as classical thermal motion's, the cubic forces are 23% of the harmonic ones. The strongest bonds set that figure, which says little of a loosely held atom. Over all the modes, most of which carry little heat, the phonons' widths are on average 6.0% of their frequencies. Four-phonon collisions make 14% of the scattering of those that carry the heat.", "Half of the heat is carried by phonons below 61 cm⁻¹, and nine tenths below 160, in a spectrum that reaches 934 and whose widest gap runs from 457 to 718. Half is carried by free paths of over 15 nm, in modes that hold 1.0% of the heat capacity. Half is carried by phonons that are faster than 3.3 km/s, and half by those that live longer than 4.2 ps. These medians follow whichever modes still carry the heat, so more scattering can raise them.", "By frequency, in steps of 50 cm⁻¹ from zero, the shares of the heat are 33, 48, 7, 4, 1, 1, 1 and 1%, with 5% above 400. By branch, counted from the lowest at each wavevector, the first 6 carry 33, 29, 19, 1, 1 and 3%, and the other 30 together 13%.", "These are the 8 modes with the largest shares of the heat on this mesh of 686 wavevectors, each with its number of equivalent wavevectors, its frequency, speed and lifetime, and their joint share: branch 3 at q = (1/7, 0, 1/7), ×8, 66 cm⁻¹, 6.6 km/s, 6.9 ps, 4.9%; branch 2 at q = (1/7, 0, 0), ×4, 19 cm⁻¹, 2.8 km/s, 50 ps, 3.4%; branch 3 at q = (1/7, 0, 0), ×4, 42 cm⁻¹, 6.2 km/s, 9.3 ps, 3.1%; branch 3 at q = (1/7, 1/7, 1/7), ×8, 71 cm⁻¹, 6.1 km/s, 5.5 ps, 3.0%; branch 3 at q = (0, 0, 1/7), ×2, 58 cm⁻¹, 7.5 km/s, 9.6 ps, 2.8%; branch 1 at q = (1/7, 0, 1/7), ×8, 23 cm⁻¹, 2.6 km/s, 25 ps, 2.7%; branch 2 at q = (1/7, 0, 1/7), ×8, 40 cm⁻¹, 4.0 km/s, 9.2 ps, 2.4%; branch 1 at q = (1/7, 0, 0), ×4, 10 cm⁻¹, 1.6 km/s, 100 ps, 2.2%. The modes nearest Γ also stand for the longer waves that the mesh misses, so their shares, and those of the lowest frequencies, depend on the mesh.", "It would be 19% higher without four-phonon scattering, the same with one isotope of each element, and 1% higher by relaxation times. Tunnelling between modes gives 15% of it, or 0.52 W/(m K), which is left out of the shares of the heat above. Our own correction for the longest sound waves, which phono3py's mesh samples poorly, gives 11% of the conductivity. In grains of 100 nm, whose walls scatter every phonon, it is 2.77 W/(m K), or 82% as much. That includes 0.53 W/(m K) of tunnelling, which was calculated again with the walls' scattering added to the modes' widths. Of the heat in those grains, tunnelling aside, half is carried below 68 cm⁻¹ and nine tenths below 235, and the lowest three branches carry 78%. With tunnelling, the conductivity within such a grain is 2.47 W/(m K) along a, 2.47 along b and 3.38 along c. Tunnelling isn't calculated again for the mean values without four-phonon scattering and with one isotope of each element, but is held at 0.52 W/(m K).", "By the fitted force constants, the lowest optical mode at Γ is 80 cm⁻¹, moving the atoms mostly perpendicular to c, with 100% of its kinetic energy on O; and the lowest mode of the waves that double the cell, at the zone-boundary point q = (0, 0, 1), is 38 cm⁻¹, moving the atoms mostly perpendicular to c, with 60% of its kinetic energy on Sm, 21% on O and 19% on Cr. Under 40 cm⁻¹ the fit can be off by tens of cm⁻¹, and can hide a weak instability. A mode can be low because its atoms are heavy, so these shares needn't show which atom is held most loosely.", "At 600 K its phonons are strongly damped. Heat then also shifts their frequencies, which is left out, and can change the value by a third or more. The 4f levels of Sm, which scatter phonons and hold heat in a real crystal, are left out.", "A separate calculation of its harmonic spectrum, by frozen waves, found no imaginary mode at its own wavevectors.", "The remaining notes are on the crystal's structure and ground state.", "The crystal's structure is within 0.1 Å of space group I4_1/amd.", "The crystal's relaxation began in space group I4_1/amd with 12 atoms in the primitive cell, and didn't keep that symmetry.", "In our tests on oxides of tetravalent or pentavalent Cr, so narrow a gap in r²SCAN with a U was typically a quarter of HSE06's. So it may be several times too narrow, though the only one that we could set against measurement was too wide."]}, "run_times": {"this_property": ["Drawing of randomly displaced supercells: 2 s on 4 vCPUs (AMD EPYC).", "Our DFT code, r²SCAN+U single point, 114 runs (spin-polarised): from 44 s (36 atoms, 32 k-points) to 12 min (60 atoms, 24 k-points) on 16 vCPUs, summing to 5.3 h.", "Our DFT code, r²SCAN+U single point, 4 runs (spin-polarised): from 5.2 min (48 atoms, 24 k-points) to 32 min (60 atoms, 72 k-points) on 16 vCPUs (AMD EPYC), summing to 86 min.", "Our DFT code, r²SCAN+U single point, 4 runs (60 atoms, spin-polarised): from 18 min (24 k-points) to 44 min (72 k-points) on 32 vCPUs, summing to 1.8 h.", "Our DFT code, r²SCAN+U single point, with its SCF unconverged, 3 runs (60 atoms, spin-polarised): from 14 min (24 k-points) to 61 min (72 k-points) on 16 vCPUs (AMD EPYC), summing to 89 min.", "Our DFT code, PBEsol+U single point, 5 runs (12 atoms, spin-polarised): from 6 s (3×3×3 k-mesh, light settings) to 20 s (6×6×6 k-mesh) on 4 vCPUs (AMD EPYC), summing to 59 s.", "Our DFT code, PBEsol+U search for the lowest filling of the orbitals, 2 runs (12 atoms, 3×3×3 k-mesh, spin-polarised, light settings): 9 to 93 s each on 4 vCPUs (AMD EPYC).", "Our DFT code, PBEsol+U relaxation (12 atoms, 5×5×5 k-mesh, spin-polarised, 9 steps): 2.1 min on 4 vCPUs (AMD EPYC).", "Our DFT code, PBEsol+U relaxation (12 atoms, 6×6×6 k-mesh, spin-polarised, 2 steps): 15 s on 16 vCPUs (AMD EPYC).", "Our DFT code, PBEsol+U single point with band energies (12 atoms, 6×6×6 k-mesh, bands at 97 k-points, spin-polarised): 16 s on 16 vCPUs (AMD EPYC).", "Our DFT code, PBEsol+U single point with band energies (12 atoms, 6×6×6 k-mesh, bands at 36 k-points, spin-polarised): 51 s on 4 vCPUs (AMD EPYC).", "Our DFT code, PBEsol+U DFPT permittivity and Born charges with their ground state (12 atoms, 6×6×6 k-mesh, 6×6×6 k-mesh for the field's response in a reduced basis, 10×10×10 k-mesh for the sum of the electric susceptibility, spin-polarised): 2.9 min on 16 vCPUs (AMD EPYC).", "phono3py and FourPhonon, phonon Boltzmann transport with three-phonon scattering and randomly sampled four-phonon processes, after a fit of force constants to given forces (12 atoms, 686 three-phonon q-points): 3.3 min on 16 vCPUs (AMD EPYC).", "Together these used 190 vCPU-hours."]}}